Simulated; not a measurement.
{"formula": "V5Mo4Ru", "space_group": "P4/mmm", "property": "Bader charges", "method": {"name": "r²SCAN, with Bader's analysis of the density", "program": "our DFT code", "known_error": "In our tests on over 100 crystals, our DFT code's and VASP's mean charges of an element differed by 0.01 e in the median, and by about 0.3 e at most, in perchlorates, where our DFT code's match a calculation with all the electrons."}, "notes": ["Sites are numbered by element in the order of the structure's list, and are given only where an element's atoms differ by 0.05 e or more.", "A Bader charge is not an oxidation state: in a salt it's usually smaller, and in an alloy it also counts how the atoms share the space.", "Our own script averages the atoms' charges, and gives any maximum of the density on a bond between two like atoms of a non-metal or metalloid to those atoms.", "Electrons between the atoms, as in an electride, count as an atom's unless the density has a maximum there."], "values": {"mean_charges_e": {"V": 0.74, "Mo": -0.62, "Ru": -1.2}, "charges_of_unlike_sites_e": {"V1": 0.64, "V2": 0.66, "V3": 0.87}, "mean_basin_volumes_Å3": {"V": 10.4, "Mo": 17.6, "Ru": 18.5}}, "structure": {"cell": {"a": 3.04, "c": 15.257}, "sites": [["V", "1a", 0, 0, 0], ["V", "2g", 0, 0, 0.2021], ["V", "2g", 0, 0, 0.4008], ["Mo", "2h", 0.5, 0.5, 0.1005], ["Mo", "2h", 0.5, 0.5, 0.3022], ["Ru", "1d", 0.5, 0.5, 0.5]], "relaxed_in": "r²SCAN", "starting_structure": "a calculated one from the Alexandria database"}, "ground_state": {"method": "r²SCAN", "program": "our DFT code", "energy_above_hull_meV_per_atom": 22, "magnetic_order": "none"}, "run_times": {"this_property": ["Our DFT code, r²SCAN single point with Bader charges (10 atoms, 676 k-points): 46 s on 4 vCPUs (Intel Xeon)."]}}